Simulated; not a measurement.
{"formula": "Ca3Ni8Pt", "space_group": "R-3m", "property": "magnetic ground state among collinear orders", "method": {"name": "r²SCAN", "program": "dft", "known_error": "On metals of V to Ni other than oxides and halides in our tests, it told rightly whether a magnet has a net moment or is an antiferromagnet in 82 of 96, made strong magnets' net moments 14% too large on average, and gave moments to 13 of 22 that have no magnetic order. Its competing phases and elements may have used any of our builds. Put on one zero, their energies agreed within 0.13 meV per atom in nine of ten, but about one magnetic run in fifty ended in another state."}, "notes": ["The moments are spins alone, and a site's is that within a sphere whose radius is about 0.4 of its atom's shortest bond.", "A label such as Ca1 counts that element's sites, in the structure's order.", "The values with spin–orbit coupling rest on a further run, with no atom moved and the spins started along c. All the others leave it out.", "Moments that are too large can reverse the polarisation's sign, as they do in iron.", "In our tests r²SCAN made most magnetic metals' net moments too large, a few by over half. A weak moment can be several times too large, and even a large one may not be real."], "caution": "Some of these results are doubtful; see the notes after them.", "values": {"magnetic_order": "ferromagnetic", "kind_of_order_is_decided_in_this_method": false, "net_moment_μB_per_formula_unit": 3.18, "magnetisation_T": 0.21, "site_moments_μB": {"Ca1": -0.04, "Ca2": -0.05, "Ni1": 0.53, "Ni2": 0.48, "Pt": 0.05}, "spin_polarisation_at_fermi_level_percent": -52, "with_spin_orbit": {"sizes_of_spin_moments_μB": {"Ni": 0.51}, "net_spin_moment_μB_per_formula_unit": 3.4}, "without_it_on_the_same_k_points": {"sizes_of_spin_moments_μB": {"Ni": 0.51}, "net_spin_moment_μB_per_formula_unit": 3.42}, "list_of_orders": [{"order": "parallel spins", "energy_meV_per_magnetic_atom": 0}, {"order": "spins opposed in none of the Ni1–Ni2 pairs at 2.42 Å and all of the Ni2–Ni2 pairs at 4.61 Å", "energy_meV_per_magnetic_atom": 0.6}, {"order": "spins opposed in all of the Ni1–Ni2 pairs at 2.42 Å and all of the Ni2–Ni2 pairs at 4.61 Å (0.4 μB on Ni)", "energy_meV_per_magnetic_atom": 19.1}]}, "structure": {"cell": {"a": 4.965, "c": 24.689}, "sites": [["Ca", "3a", 0, 0, 0], ["Ca", "6c", 0, 0, 0.1387], ["Ni", "6c", 0, 0, 0.3325], ["Ni", "18h", 0.1665, 0.8335, 0.2554], ["Pt", "3b", 0, 0, 0.5]], "relaxed_in": "r²SCAN", "starting_structure": "a calculated one from the Open Quantum Materials Database"}, "ground_state": {"method": "r²SCAN", "program": "dft", "energy_above_hull_meV_per_atom": 0}, "notes_on_the_results": {"notes": ["By their coarse meshes of k-points, the list's energies can be several meV off.", "The polarisation is averaged over about 0.1 eV, and is negative since it favours the minority spin.", "The magnetic order is undecided, since the lowest states are too close to rank with confidence. One of them has opposed spins and no net moment, and the values are for another.", "This is the lowest state found from 34 collinear starts. The list's distances and energies, per Ni, are from rougher runs with fewer k-points, on the structure relaxed from parallel spins. With the full k-points, and relaxed only where that promised a gain, the best other state lies 0.8 meV per Ni higher. The list leaves out further states, from +20 up."]}}